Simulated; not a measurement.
{"formula": "FeZrCl6", "space_group": "C2/c", "property": "magnetic ordering temperature, exchange couplings and magnons", "method": {"name": "r²SCAN+U+rVV10 (U = 2.5 eV on Fe) fit to collinear orders' energies, with a classical Monte Carlo", "program": "The DFT code and UppASD 6.0.2", "known_error": "On oxides and fluorides with a U it was mostly too low, and came within a quarter of the measured ordering temperature for 7 of 9 in our first test but only 1 of 11 in a second, where it gave 0.1 to 2 times the measured one, and it was far too high for a ferromagnetic iodide."}, "notes": ["These values belong to the calculated collinear order, which may well not be the real one, and another order would have others.", "The couplings are from the energies of collinear orders, with the relaxed crystal held. 15 runs were made, in cells of up to 32 atoms. The k-meshes have 12 to 24 points.", "The model leaves out anisotropy, which can hold a collinear order against a small gain.", "The Curie–Weiss temperature is much rougher than an ordering temperature, and can have the wrong sign where couplings compete.", "A coupling's neighbours are the number of such pairs that an atom of its first site has, on average.", "With the same couplings, quantum spins S would have mean-field and Curie–Weiss temperatures (S + 1)/S times as large as these classical ones.", "With a U the couplings and magnons may still be too strong. Classical spins order too low, which can hide that in the temperature.", "The remaining notes are on the crystal's structure and ground state.", "The crystal's structure is within 0.1 Å of space group P-31c.", "In our tests on five chlorides and bromides, the gap in r²SCAN with a U was up to 1.5 eV too narrow.", "r²SCAN+U+rVV10 can choose the wrong magnetic order, or give one to a crystal that really has none.", "With a U, an order of the d orbitals can distort a crystal far more than it really does."], "caution": "Some of these results are doubtful; see the notes after them.", "structure": {"cell": {"a": 6.286, "b": 10.877, "c": 11.71, "beta": 90.19}, "sites": [["Fe", "4e", 0, 0.0005, 0.25], ["Zr", "4e", 0, 0.3366, 0.25], ["Cl", "8f", 0.1466, 0.1677, 0.3698], ["Cl", "8f", 0.1738, 0.49, 0.3731], ["Cl", "8f", 0.175, 0.1577, 0.8698]], "relaxed_in": "r²SCAN+U+rVV10 (U = 2.5 eV on Fe)", "starting_structure": "a measured one from the Crystallography Open Database"}, "values": {"neel_temperature_K": null, "mean_field_temperature_K": null, "curie_weiss_temperature_K": -2.3, "model_keeps_the_order": false, "magnon_bandwidth_meV": null, "mean_spins_with_what_they_induce_μB": {"Fe": 4.0}, "chief_couplings": [{"pair": "Fe–Fe", "distance_Å": 5.85, "neighbours": 2, "spins": "opposed", "J_meV": -0.01}, {"pair": "Fe–Fe", "distance_Å": 6.28, "neighbours": 2, "spins": "parallel", "J_meV": -0.08}, {"pair": "Fe–Fe", "distance_Å": 6.28, "neighbours": 4, "spins": "parallel", "J_meV": 0.0}, {"pair": "Fe–Fe", "distance_Å": 8.58, "neighbours": 6, "spins": "opposed", "J_meV": -0.07}]}, "ground_state": {"method": "r²SCAN+U+rVV10", "program": "dft", "energy_above_hull_meV_per_atom": 0, "magnetic_order": "antiferromagnetic", "kind_of_order_is_decided_in_this_method": false}, "notes_on_the_results": {"notes": ["They are fitted to E = −Σ J e·e over pairs of unit vectors, so a positive J favours parallel spins. There are 6 couplings, out to 8.6 Å, which take in those of longer bonds. The fit misses the energies by 0.00 meV per spin, where those energies span 0.42 meV per spin.", "All of one atom's couplings add up to: Fe +0.25 meV. In such a sum each counts as positive where it favours this order. In the model, parallel spins lie 0.41 meV per spin above this order, with the structure held.", "Cooled in UppASD, the model ends in a spiral or canted state, 0.11 meV per spin below this order. That gain is 46.8% of the cooled state's energy. In that state the Fe–Fe pairs at 6.28 Å that are parallel in this order have a mean cosine of −0.20, and the Fe–Fe pairs at 8.58 Å that are opposed in this order have a mean cosine of −0.79.", "In a classical Monte Carlo (UppASD) the cooled state orders at 1.3 K, against 1.8 K in mean field. Since that state isn't the collinear order that was calculated, neither of its temperatures is given as a value. The order's stiffness depends on distant couplings, which stand in for all longer ones, so the Monte Carlo's figure is rough.", "The remaining notes are on the crystal's structure and ground state.", "The crystal's relaxation began in space group P-31c with 16 atoms in the primitive cell, and didn't keep that symmetry.", "The magnetic order is undecided, since the lowest states are too close to rank with confidence.", "The gap depends on the order: in r²SCAN+U+rVV10 and on the same k-points, another state, with a net moment of 4.0 μB per formula unit, has a gap that is 0.06 eV narrower."]}, "run_times": {"this_property": ["r²SCAN+U+rVV10 single point, 2 runs (16 atoms, 24 k-points, spin-polarised): 16 to 31 s each on 4 vCPUs (AMD EPYC).", "r²SCAN+U+rVV10 single point, 13 runs (32 atoms, spin-polarised): from 14 s to 71 s (both of those: 12 k-points) on 16 vCPUs (AMD EPYC), summing to 6.3 min.", "UppASD, classical Heisenberg Monte Carlo temperature scan with the model's ground state (2 spins and 14 couplings per cell, supercells of some thousands of spins): 32 s on 16 vCPUs (Intel Xeon).", "Together these used 1.9 vCPU-hours."]}}